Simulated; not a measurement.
{"material": "InP₃ on ZnS(110)", "family": "metallic compounds on III–V and II–VI semiconductors", "design": {"semiconductor": "ZnS", "face": "(110)", "contact": "InP3"}, "name": "InP₃ on ZnS(110)", "semiconductor": "ZnS", "semiconductor_face": "(110)", "contact": "InP3", "contact_structure": "relaxed from COD 1536650", "contact_space_group": "R-3m", "spin": "none, so any magnetic order is left out", "terminating_element": null, "segregated_element": null, "method": "Periodic cells of alternating semiconductor and contact, each with two interfaces and its own orientation of the contact, which takes the strain. The learned potential PET-MAD chose each cell's endings and arrangement. Our DFT code then relaxed all but the semiconductor's middle in r²SCAN (PAW, 480 eV). A barrier joins r²SCAN's Fermi level to the bulk's HSE06 band edges through the electrostatic potential in that middle, with spin–orbit coupling in the valence edge. It and the interface energy are means of the cell's two interfaces. The interface energy is against the bulk semiconductor and the strained contact, whose strain energy is the learned potential's, at the chemical potentials given, which are in the middle of any range that is left free, and against the pure element for any added atoms. That with no reservoir has each cell at the potentials that favour it least, of those that the two crystals allow. A relaxation has settled once its forces are under 0.12 eV/Å and the next step promises under 0.03 eV, or once they are under 0.35 eV/Å and two steps have gained under 0.03 eV.", "check_against_measurements": {"summary": "This method failed its comparison with measurements on such contacts. Against 47 published barriers of cleanly laid contacts on III–V crystals, nearly all pure metals and two on an antimony-covered face, it was 0.30 eV off (root mean square), and 0.19 eV too low on average. The difference between two contacts on one crystal was 0.22 eV off, which is worse than the 0.17 eV of predicting none, though the difference between two semiconductors under one metal did beat that. These compounds, the ordered alloys and interface energies are unchecked. So these values are this method's, and aren't known to be a real contact's.", "properties": {}}, "notes": ["every interface is clean and at 0 K; the search lets the outer 3 to 4 Å of each crystal mix, which for a reactive metal can take up most or all of the contact, as that may be only 11 Å thick", "the search is short and can miss the lowest arrangement, and the barriers have no image lowering or band bending", "the k-mesh is shifted to leave out the zone's centre, so states at a band's very edge aren't sampled; a negative barrier means that the Fermi level lies in the band, and its size is rough", "VASP supplied the band edges' small steps from the k-mesh to the true extrema, and the spin–orbit shift", "the comparison with measurements above has no II–VI crystal; in a separate one, electron barriers on ZnS, ZnTe and CdTe were nearly 0.4 eV too low"], "caution": "Some of these results are doubtful; see the notes after them.", "electron_barrier_eV": 1.62, "hole_barrier_eV": 1.74, "hse06_band_gap_eV": 3.36, "interface_energy_J_per_m2": 0.83, "interface_energy_with_no_reservoir_J_per_m2": 1.08, "values_are": "means over the cells", "cells_without_a_result": 0, "barrier_standard_error_eV": 0.21, "barrier_standard_error_is": "from these cells' scatter", "chemical_potentials_against_the_elements_eV": {"Zn": -0.98, "S": -0.98, "In": -0.29, "P": -0.1}, "cells": [{"contact_face": "(01-12)", "contact_strains_percent": [1.8, -1.6], "area_angstrom2": 41.1, "formula": "In8P18S26Zn24", "electron_barrier_eV": 1.91, "hole_barrier_eV": 1.44, "interface_energy_J_per_m2": 0.7, "rough_electron_barriers_at_the_semiconductors_upper_and_lower_faces_from_the_field_in_its_middle_eV": [2.32, 1.51], "k_mesh": [6, 4, 1], "largest_force_eV_per_angstrom": 0.051, "relaxation_settled": true, "thickest_mixed_layer_angstrom": 0.0, "contact_atoms": 26, "contact_atoms_over_3.6_angstrom_from_the_semiconductors": 20, "structure_from_the_learned_potential": {"lattice_angstrom": [[0.0, 5.388, 0.0], [-7.62, 0.0, 0.0], [3.807, -2.645, 37.983]], "species": ["P", "P", "P", "P", "P", "In", "In", "S", "S", "Zn", "S", "Zn", "Zn", "S", "Zn", "Zn", "S", "S", "S", "S", "Zn", "Zn", "S", "S", "Zn", "Zn", "S", "S", "Zn", "Zn", "S", "S", "Zn", "Zn", "S", "S", "Zn", "Zn", "S", "S", "Zn", "Zn", "S", "S", "Zn", "Zn", "S", "S", "Zn", "Zn", "S", "Zn", "Zn", "S", "Zn", "S", "S", "In", "P", "In", "P", "P", "P", "P", "P", "In", "In", "P", "P", "P", "P", "P", "P", "In", "In", "P"], "cartesian_positions_angstrom": [[-0.23, 4.076, -15.155], [-3.599, 4.077, -15.149], [-3.718, 1.952, -14.614], [-0.106, 1.951, -14.617], [-1.912, 1.884, -13.359], [-1.911, 4.791, -13.129], [-5.714, 2.46, -12.44], [-0.04, 4.103, -11.42], [-3.767, 4.106, -11.416], [-1.904, 2.714, -11.08], [-5.714, 1.43, -9.718], [-3.895, 5.41, -9.497], [-7.53, 5.408, -9.502], [-1.901, 1.26, -9.381], [-5.714, 2.668, -7.705], [-1.903, 2.723, -7.558], [-7.6, 4.04, -7.621], [-3.827, 4.039, -7.619], [-5.714, 1.362, -5.752], [-1.904, 1.338, -5.697], [-3.824, 0.002, -5.708], [0.016, 0.002, -5.708], [-3.81, 4.041, -3.81], [0.0, 4.041, -3.81], [-1.905, 2.694, -3.81], [-5.715, 2.694, -3.81], [-1.905, 1.347, -1.905], [-5.715, 1.347, -1.905], [0.0, 0.0, -1.905], [-3.81, 0.0, -1.905], [0.0, 4.041, 0.0], [-3.81, 4.041, 0.0], [-5.715, 2.694, 0.0], [-1.905, 2.694, 0.0], [-5.715, 1.347, 1.905], [-1.905, 1.347, 1.905], [-3.81, 0.0, 1.905], [0.0, 0.0, 1.905], [-3.81, 4.041, 3.81], [0.0, 4.041, 3.81], [-1.905, 2.694, 3.81], [-5.715, 2.694, 3.81], [-1.905, 1.34, 5.7], [-5.715, 1.35, 5.727], [0.005, -0.003, 5.721], [-3.815, -0.003, 5.721], [-7.611, 4.037, 7.623], [-3.821, 4.037, 7.624], [-1.906, 2.696, 7.598], [-5.716, 2.679, 7.657], [-1.906, 1.309, 9.458], [-7.595, 5.36, 9.554], [-3.836, 5.362, 9.554], [-5.716, 1.368, 9.594], [-1.91, 2.72, 11.294], [-0.122, 4.146, 11.515], [-3.695, 4.148, 11.518], [-5.718, 2.75, 11.884], [-5.726, 0.642, 13.407], [-1.915, 1.194, 13.408], [-4.062, 0.705, 14.87], [-7.392, 0.707, 14.873], [-3.998, 3.92, 15.225], [-7.45, 3.924, 15.229], [-5.723, 3.83, 16.611], [-1.916, 3.831, 16.877], [-5.724, 1.247, 17.206], [-1.916, 1.207, 17.484], [-0.212, 1.099, 18.888], [-3.617, 1.101, 18.893], [-3.595, 4.314, 19.257], [-0.228, 4.312, 19.257], [-1.912, 4.259, 20.687], [-5.722, 4.099, 20.877], [-1.916, 1.67, 21.211], [-5.73, 1.454, 21.397]]}, "structure_relaxed_in_r2scan": {"lattice_angstrom": [[0.0, 5.388, 0.0], [-7.62, 0.0, 0.0], [3.806, -2.632, 37.998]], "species": ["P", "P", "P", "P", "P", "In", "In", "S", "S", "Zn", "S", "Zn", "Zn", "S", "Zn", "Zn", "S", "S", "S", "S", "Zn", "Zn", "S", "S", "Zn", "Zn", "S", "S", "Zn", "Zn", "S", "S", "Zn", "Zn", "S", "S", "Zn", "Zn", "S", "S", "Zn", "Zn", "S", "S", "Zn", "Zn", "S", "S", "Zn", "Zn", "S", "Zn", "Zn", "S", "Zn", "S", "S", "In", "P", "In", "P", "P", "P", "P", "P", "In", "In", "P", "P", "P", "P", "P", "P", "In", "In", "P"], "cartesian_positions_angstrom": [[-0.209, 4.079, -15.127], [-3.614, 4.079, -15.125], [-3.738, 1.935, -14.592], [-0.085, 1.934, -14.596], [-1.91, 1.841, -13.369], [-1.908, 4.761, -13.134], [-5.717, 2.474, -12.43], [-0.032, 4.108, -11.407], [-3.78, 4.107, -11.404], [-1.906, 2.724, -11.09], [-5.714, 1.432, -9.733], [-3.892, 5.415, -9.489], [-7.536, 5.414, -9.491], [-1.904, 1.271, -9.391], [-5.714, 2.675, -7.715], [-1.904, 2.728, -7.558], [-7.601, 4.043, -7.616], [-3.828, 4.043, -7.615], [-5.714, 1.364, -5.762], [-1.904, 1.337, -5.699], [-3.826, 0.003, -5.703], [0.017, 0.003, -5.704], [-3.81, 4.041, -3.81], [0.0, 4.041, -3.81], [-1.905, 2.694, -3.81], [-5.715, 2.694, -3.81], [-1.905, 1.347, -1.905], [-5.715, 1.347, -1.905], [0.0, 0.0, -1.905], [-3.81, 0.0, -1.905], [0.0, 4.041, 0.0], [-3.81, 4.041, 0.0], [-5.715, 2.694, 0.0], [-1.905, 2.694, 0.0], [-5.715, 1.347, 1.905], [-1.905, 1.347, 1.905], [-3.81, 0.0, 1.905], [0.0, 0.0, 1.905], [-3.81, 4.041, 3.81], [0.0, 4.041, 3.81], [-1.905, 2.694, 3.81], [-5.715, 2.694, 3.81], [-1.906, 1.337, 5.695], [-5.715, 1.349, 5.726], [0.007, -0.003, 5.725], [-3.818, -0.003, 5.726], [-7.61, 4.032, 7.621], [-3.822, 4.032, 7.622], [-1.906, 2.701, 7.589], [-5.716, 2.672, 7.662], [-1.908, 1.29, 9.433], [-7.593, 5.353, 9.551], [-3.841, 5.353, 9.552], [-5.717, 1.367, 9.608], [-1.909, 2.712, 11.228], [-0.136, 4.142, 11.522], [-3.682, 4.143, 11.524], [-5.72, 2.765, 11.889], [-5.722, 0.676, 13.413], [-1.913, 1.136, 13.392], [-4.069, 0.725, 14.886], [-7.378, 0.725, 14.885], [-4.004, 3.924, 15.219], [-7.444, 3.925, 15.22], [-5.723, 3.85, 16.618], [-1.914, 3.829, 16.832], [-5.723, 1.251, 17.209], [-1.914, 1.227, 17.495], [-0.217, 1.116, 18.91], [-3.611, 1.115, 18.91], [-3.584, 4.326, 19.281], [-0.245, 4.326, 19.28], [-1.914, 4.26, 20.735], [-5.724, 4.111, 20.822], [-1.915, 1.673, 21.185], [-5.726, 1.479, 21.456]]}}, {"contact_face": "(10-11)", "contact_strains_percent": [6.0, -2.9], "area_angstrom2": 61.6, "formula": "In12P29S40Zn39", "electron_barrier_eV": 1.73, "hole_barrier_eV": 1.63, "interface_energy_J_per_m2": 0.76, "rough_electron_barriers_at_the_semiconductors_upper_and_lower_faces_from_the_field_in_its_middle_eV": [1.31, 2.16], "k_mesh": [6, 2, 1], "largest_force_eV_per_angstrom": 0.067, "relaxation_settled": true, "thickest_mixed_layer_angstrom": 0.0, "contact_atoms": 41, "contact_atoms_over_3.6_angstrom_from_the_semiconductors": 29, "structure_from_the_learned_potential": {"lattice_angstrom": [[0.0, 5.388, 0.0], [-11.43, 0.0, 0.0], [4.836, -1.723, 40.118]], "species": ["In", "P", "P", "P", "In", "P", "P", "P", "In", "P", "P", "In", "S", "Zn", "S", "Zn", "Zn", "S", "Zn", "S", "S", "Zn", "S", "Zn", "Zn", "Zn", "Zn", "S", "S", "S", "S", "S", "S", "Zn", "Zn", "Zn", "S", "S", "S", "Zn", "Zn", "Zn", "S", "S", "S", "Zn", "Zn", "Zn", "S", "S", "S", "Zn", "Zn", "Zn", "S", "S", "S", "Zn", "Zn", "Zn", "S", "S", "S", "Zn", "Zn", "Zn", "S", "S", "S", "Zn", "Zn", "Zn", "S", "S", "S", "Zn", "Zn", "Zn", "Zn", "Zn", "Zn", "S", "S", "S", "S", "Zn", "S", "S", "Zn", "Zn", "S", "In", "In", "P", "P", "In", "P", "In", "P", "P", "P", "P", "P", "P", "In", "In", "P", "P", "P", "P", "P", "P", "P", "P", "P", "P", "P", "P", "In", "In"], "cartesian_positions_angstrom": [[-5.54, 4.668, -16.488], [-8.18, 0.466, -16.357], [-0.26, 3.134, -15.925], [-2.996, 5.4, -15.954], [-10.817, 0.26, -15.635], [-2.461, 3.281, -15.866], [-8.452, 2.413, -15.32], [-6.517, 3.142, -14.56], [-2.798, 1.602, -13.679], [-9.376, 1.34, -13.6], [-5.501, 1.614, -13.389], [-7.341, 5.216, -13.224], [-0.007, 4.1, -11.66], [-9.655, 2.672, -11.534], [-3.816, 4.196, -11.51], [-5.572, 2.716, -11.294], [-1.919, 2.875, -11.365], [-7.629, 3.903, -11.156], [-0.008, 5.315, -9.686], [-9.561, 1.341, -9.586], [-1.881, 1.366, -9.582], [-3.774, 5.38, -9.543], [-5.694, 1.326, -9.445], [-7.642, 5.441, -9.404], [-9.558, 2.691, -7.661], [-1.884, 2.676, -7.65], [-5.699, 2.719, -7.581], [-0.007, 4.061, -7.678], [-3.784, 4.041, -7.619], [-7.635, 4.029, -7.562], [-1.896, 1.351, -5.722], [-9.538, 1.358, -5.73], [-5.709, 1.342, -5.696], [-11.43, -0.013, -5.743], [-7.632, 0.019, -5.694], [-3.796, 0.001, -5.72], [-11.43, 4.041, -3.81], [-7.62, 4.041, -3.81], [-3.81, 4.041, -3.81], [-9.525, 2.694, -3.81], [-5.715, 2.694, -3.81], [-1.905, 2.694, -3.81], [-9.525, 1.347, -1.905], [-5.715, 1.347, -1.905], [-1.905, 1.347, -1.905], [-7.62, 0.0, -1.905], [-3.81, 0.0, -1.905], [-11.43, 0.0, -1.905], [-7.62, 4.041, 0.0], [-3.81, 4.041, 0.0], [-11.43, 4.041, 0.0], [-5.715, 2.694, 0.0], [-1.905, 2.694, 0.0], [-9.525, 2.694, 0.0], [-5.715, 1.347, 1.905], [-1.905, 1.347, 1.905], [-9.525, 1.347, 1.905], [-3.81, 0.0, 1.905], [-11.43, 0.0, 1.905], [-7.62, 0.0, 1.905], [-3.81, 4.041, 3.81], [-11.43, 4.041, 3.81], [-7.62, 4.041, 3.81], [-1.905, 2.694, 3.81], [-9.525, 2.694, 3.81], [-5.715, 2.694, 3.81], [-1.902, 1.338, 5.705], [-9.524, 1.351, 5.73], [-5.722, 1.344, 5.714], [-11.421, -0.004, 5.713], [-7.626, -0.007, 5.718], [-3.815, 0.0, 5.707], [-3.814, 4.033, 7.614], [-7.628, 4.044, 7.642], [-11.422, 4.041, 7.634], [-1.901, 2.703, 7.583], [-5.727, 2.694, 7.611], [-9.52, 2.683, 7.647], [-11.416, 5.402, 9.528], [-3.826, 5.396, 9.5], [-7.625, 5.381, 9.558], [-1.908, 1.331, 9.468], [-5.722, 1.342, 9.51], [-9.522, 1.356, 9.584], [-7.607, 3.985, 11.447], [-1.951, 2.675, 11.328], [-0.018, 3.986, 11.418], [-3.812, 4.055, 11.412], [-5.68, 2.569, 11.485], [-9.517, 2.621, 11.573], [-1.932, 1.537, 13.313], [-7.464, 5.363, 13.582], [-0.095, 5.273, 13.598], [-9.55, 1.376, 13.552], [-5.714, 1.732, 13.614], [-3.931, 5.456, 13.589], [-0.928, 4.749, 16.048], [-9.289, 2.02, 16.045], [-7.091, 4.742, 16.148], [-3.119, 2.019, 16.244], [-3.122, 4.268, 16.055], [-6.682, 1.503, 16.55], [-0.904, 1.575, 16.393], [-9.269, 4.587, 16.544], [-0.617, 4.245, 18.906], [-6.433, 4.211, 18.983], [-3.239, 1.513, 18.484], [-9.166, 1.369, 18.965], [-3.561, 4.715, 18.221], [-9.371, 4.567, 18.732], [-0.992, 1.613, 18.625], [-6.957, 1.52, 18.736], [-3.284, 4.442, 21.585], [-9.012, 4.153, 22.042], [-0.835, 1.445, 21.487], [-6.595, 1.277, 21.982], [-1.084, 4.672, 21.49], [-6.807, 4.451, 21.861], [-3.916, 1.715, 21.323], [-9.546, 1.453, 21.545]]}, "structure_relaxed_in_r2scan": {"lattice_angstrom": [[0.0, 5.388, 0.0], [-11.43, 0.0, 0.0], [4.857, -1.695, 40.125]], "species": ["In", "P", "P", "P", "In", "P", "P", "P", "In", "P", "P", "In", "S", "Zn", "S", "Zn", "Zn", "S", "Zn", "S", "S", "Zn", "S", "Zn", "Zn", "Zn", "Zn", "S", "S", "S", "S", "S", "S", "Zn", "Zn", "Zn", "S", "S", "S", "Zn", "Zn", "Zn", "S", "S", "S", "Zn", "Zn", "Zn", "S", "S", "S", "Zn", "Zn", "Zn", "S", "S", "S", "Zn", "Zn", "Zn", "S", "S", "S", "Zn", "Zn", "Zn", "S", "S", "S", "Zn", "Zn", "Zn", "S", "S", "S", "Zn", "Zn", "Zn", "Zn", "Zn", "Zn", "S", "S", "S", "S", "Zn", "S", "S", "Zn", "Zn", "S", "In", "In", "P", "P", "In", "P", "In", "P", "P", "P", "P", "P", "P", "In", "In", "P", "P", "P", "P", "P", "P", "P", "P", "P", "P", "P", "P", "In", "In"], "cartesian_positions_angstrom": [[-5.553, 4.636, -16.474], [-8.215, 0.484, -16.357], [-0.276, 3.132, -15.944], [-3.016, 5.404, -16.017], [-10.804, 0.253, -15.618], [-2.483, 3.293, -15.867], [-8.48, 2.432, -15.315], [-6.535, 3.144, -14.544], [-2.733, 1.552, -13.618], [-9.394, 1.34, -13.593], [-5.495, 1.591, -13.44], [-7.357, 5.235, -13.207], [0.004, 4.118, -11.649], [-9.653, 2.676, -11.524], [-3.814, 4.195, -11.521], [-5.567, 2.707, -11.314], [-1.903, 2.91, -11.304], [-7.62, 3.899, -11.159], [0.002, 5.323, -9.671], [-9.551, 1.342, -9.581], [-1.88, 1.359, -9.564], [-3.777, 5.375, -9.55], [-5.69, 1.33, -9.457], [-7.633, 5.441, -9.407], [-9.553, 2.691, -7.662], [-1.884, 2.677, -7.641], [-5.697, 2.717, -7.589], [-0.004, 4.058, -7.67], [-3.785, 4.041, -7.62], [-7.63, 4.029, -7.563], [-1.896, 1.348, -5.716], [-9.535, 1.357, -5.727], [-5.709, 1.343, -5.698], [-11.428, -0.012, -5.745], [-7.63, 0.019, -5.698], [-3.798, 0.001, -5.725], [-11.43, 4.041, -3.81], [-7.62, 4.041, -3.81], [-3.81, 4.041, -3.81], [-9.525, 2.694, -3.81], [-5.715, 2.694, -3.81], [-1.905, 2.694, -3.81], [-9.525, 1.347, -1.905], [-5.715, 1.347, -1.905], [-1.905, 1.347, -1.905], [-7.62, 0.0, -1.905], [-3.81, 0.0, -1.905], [-11.43, 0.0, -1.905], [-7.62, 4.041, 0.0], [-3.81, 4.041, 0.0], [-11.43, 4.041, 0.0], [-5.715, 2.694, 0.0], [-1.905, 2.694, 0.0], [-9.525, 2.694, 0.0], [-5.715, 1.347, 1.905], [-1.905, 1.347, 1.905], [-9.525, 1.347, 1.905], [-3.81, 0.0, 1.905], [-11.43, 0.0, 1.905], [-7.62, 0.0, 1.905], [-3.81, 4.041, 3.81], [-11.43, 4.041, 3.81], [-7.62, 4.041, 3.81], [-1.905, 2.694, 3.81], [-9.525, 2.694, 3.81], [-5.715, 2.694, 3.81], [-1.901, 1.338, 5.709], [-9.524, 1.35, 5.736], [-5.721, 1.342, 5.715], [-11.42, -0.006, 5.712], [-7.626, -0.008, 5.715], [-3.815, 0.0, 5.704], [-3.813, 4.032, 7.613], [-7.629, 4.044, 7.643], [-11.42, 4.04, 7.639], [-1.9, 2.703, 7.582], [-5.727, 2.696, 7.605], [-9.52, 2.681, 7.649], [-11.413, 5.399, 9.53], [-3.824, 5.394, 9.496], [-7.625, 5.378, 9.559], [-1.905, 1.327, 9.47], [-5.722, 1.337, 9.499], [-9.522, 1.355, 9.59], [-7.6, 3.99, 11.45], [-1.949, 2.669, 11.327], [-0.021, 3.991, 11.432], [-3.813, 4.045, 11.406], [-5.686, 2.555, 11.467], [-9.511, 2.634, 11.564], [-1.948, 1.551, 13.331], [-7.454, 5.397, 13.574], [-0.095, 5.301, 13.591], [-9.554, 1.413, 13.562], [-5.692, 1.76, 13.616], [-3.941, 5.446, 13.555], [-0.914, 4.739, 16.054], [-9.248, 2.037, 16.048], [-7.075, 4.727, 16.125], [-3.102, 2.012, 16.243], [-3.103, 4.28, 16.068], [-6.661, 1.501, 16.521], [-0.904, 1.569, 16.412], [-9.249, 4.587, 16.521], [-0.561, 4.235, 18.943], [-6.516, 4.193, 19.069], [-3.269, 1.504, 18.477], [-9.149, 1.392, 18.96], [-3.64, 4.712, 18.204], [-9.357, 4.598, 18.711], [-1.032, 1.614, 18.656], [-6.945, 1.533, 18.71], [-3.293, 4.448, 21.595], [-9.023, 4.122, 21.965], [-0.796, 1.412, 21.499], [-6.607, 1.294, 21.97], [-1.097, 4.648, 21.488], [-6.801, 4.466, 21.853], [-3.944, 1.736, 21.326], [-9.542, 1.4, 21.566]]}}, {"contact_face": "(11-23)", "contact_strains_percent": [-0.9, -4.7], "area_angstrom2": 61.6, "formula": "In10P25S39Zn39", "electron_barrier_eV": 1.21, "hole_barrier_eV": 2.15, "interface_energy_J_per_m2": 1.02, "k_mesh": [6, 2, 1], "largest_force_eV_per_angstrom": 0.05, "relaxation_settled": true, "thickest_mixed_layer_angstrom": 0.0, "contact_atoms": 35, "contact_atoms_over_3.6_angstrom_from_the_semiconductors": 26, "structure_from_the_learned_potential": {"lattice_angstrom": [[0.0, 5.388, 0.0], [-11.43, 0.0, 0.0], [2.633, 1.499, 38.099]], "species": ["P", "P", "In", "P", "P", "P", "In", "In", "P", "P", "P", "In", "Zn", "S", "S", "S", "Zn", "Zn", "S", "Zn", "S", "Zn", "S", "Zn", "Zn", "Zn", "Zn", "S", "S", "S", "S", "S", "S", "Zn", "Zn", "Zn", "S", "S", "S", "Zn", "Zn", "Zn", "S", "S", "S", "Zn", "Zn", "Zn", "S", "S", "S", "Zn", "Zn", "Zn", "S", "S", "S", "Zn", "Zn", "Zn", "S", "S", "S", "Zn", "Zn", "Zn", "S", "S", "S", "Zn", "Zn", "Zn", "S", "S", "S", "Zn", "Zn", "Zn", "Zn", "Zn", "S", "S", "Zn", "S", "S", "Zn", "S", "Zn", "S", "Zn", "P", "In", "P", "P", "P", "P", "In", "In", "P", "P", "P", "P", "P", "In", "P", "P", "In", "P", "P", "P", "P", "In", "P"], "cartesian_positions_angstrom": [[-4.272, 1.524, -17.009], [-10.291, 1.484, -17.262], [-4.791, 4.112, -17.079], [-10.267, 4.69, -16.994], [-2.371, 1.814, -15.944], [-8.238, 4.532, -16.043], [-1.17, 4.471, -15.759], [-7.472, 1.805, -15.853], [-5.41, 4.377, -14.604], [-3.183, 1.951, -13.902], [-5.408, 2.296, -13.961], [-3.087, 4.76, -13.6], [-5.786, 2.758, -11.593], [-7.645, 4.132, -11.616], [-0.007, 4.098, -11.572], [-3.779, 4.052, -11.237], [-9.503, 3.048, -11.024], [-1.82, 2.944, -10.952], [-5.743, 1.412, -9.634], [-7.574, 5.346, -9.657], [-9.509, 1.325, -9.538], [-11.396, 5.343, -9.594], [-1.877, 1.296, -9.436], [-3.87, 5.48, -9.425], [-5.742, 2.701, -7.668], [-9.505, 2.675, -7.609], [-1.892, 2.715, -7.554], [-7.627, 4.067, -7.67], [-11.409, 4.04, -7.639], [-3.82, 4.044, -7.596], [-1.904, 1.334, -5.698], [-9.517, 1.341, -5.712], [-5.724, 1.362, -5.744], [-11.42, -0.004, -5.715], [-7.612, -0.011, -5.726], [-3.828, 0.008, -5.694], [-11.43, 4.041, -3.81], [-7.62, 4.041, -3.81], [-3.81, 4.041, -3.81], [-9.525, 2.694, -3.81], [-5.715, 2.694, -3.81], [-1.905, 2.694, -3.81], [-9.525, 1.347, -1.905], [-5.715, 1.347, -1.905], [-1.905, 1.347, -1.905], [-7.62, 0.0, -1.905], [-3.81, 0.0, -1.905], [-11.43, 0.0, -1.905], [-7.62, 4.041, 0.0], [-3.81, 4.041, 0.0], [-11.43, 4.041, 0.0], [-5.715, 2.694, 0.0], [-1.905, 2.694, 0.0], [-9.525, 2.694, 0.0], [-5.715, 1.347, 1.905], [-1.905, 1.347, 1.905], [-9.525, 1.347, 1.905], [-3.81, 0.0, 1.905], [-11.43, 0.0, 1.905], [-7.62, 0.0, 1.905], [-3.81, 4.041, 3.81], [-11.43, 4.041, 3.81], [-7.62, 4.041, 3.81], [-1.905, 2.694, 3.81], [-9.525, 2.694, 3.81], [-5.715, 2.694, 3.81], [-1.895, 1.36, 5.74], [-9.529, 1.348, 5.722], [-5.717, 1.342, 5.72], [-11.434, -0.008, 5.727], [-7.629, 0.002, 5.704], [-3.792, 0.013, 5.682], [-3.788, 4.038, 7.572], [-7.638, 4.024, 7.619], [0.002, 4.061, 7.661], [-5.713, 2.725, 7.588], [-9.564, 2.675, 7.636], [-1.864, 2.683, 7.675], [-3.736, 5.524, 9.336], [-7.653, 5.396, 9.481], [-5.737, 1.34, 9.496], [-9.561, 1.282, 9.521], [-0.02, 5.256, 9.687], [-1.844, 1.412, 9.647], [-3.807, 4.235, 11.199], [-5.556, 2.753, 11.288], [-7.686, 3.852, 11.343], [-9.705, 2.421, 11.534], [-11.365, 4.006, 11.63], [-1.91, 2.814, 11.612], [-7.575, 4.887, 13.233], [-4.798, 5.073, 13.506], [-9.192, 0.99, 13.413], [-4.728, 2.393, 13.63], [-2.526, 2.371, 13.892], [-2.326, 0.276, 14.509], [-7.916, 2.775, 14.815], [-11.099, 0.073, 15.052], [-5.514, 2.398, 15.681], [-5.311, 0.269, 16.149], [-11.367, 2.886, 15.701], [-3.133, 0.323, 16.596], [-9.488, 2.761, 16.836], [-2.498, 3.072, 16.893], [-9.259, 0.601, 17.274], [-0.935, 2.789, 19.042], [-6.732, 0.277, 18.392], [-0.865, 0.597, 18.778], [-6.512, 3.053, 18.943], [-10.188, 0.456, 19.301], [-4.42, 2.881, 19.572], [-9.794, 3.292, 19.4], [-4.56, 0.736, 20.08]]}, "structure_relaxed_in_r2scan": {"lattice_angstrom": [[0.0, 5.388, 0.0], [-11.43, 0.0, 0.0], [2.545, 1.461, 38.183]], "species": ["P", "P", "In", "P", "P", "P", "In", "In", "P", "P", "P", "In", "Zn", "S", "S", "S", "Zn", "Zn", "S", "Zn", "S", "Zn", "S", "Zn", "Zn", "Zn", "Zn", "S", "S", "S", "S", "S", "S", "Zn", "Zn", "Zn", "S", "S", "S", "Zn", "Zn", "Zn", "S", "S", "S", "Zn", "Zn", "Zn", "S", "S", "S", "Zn", "Zn", "Zn", "S", "S", "S", "Zn", "Zn", "Zn", "S", "S", "S", "Zn", "Zn", "Zn", "S", "S", "S", "Zn", "Zn", "Zn", "S", "S", "S", "Zn", "Zn", "Zn", "Zn", "Zn", "S", "S", "Zn", "S", "S", "Zn", "S", "Zn", "S", "Zn", "P", "In", "P", "P", "P", "P", "In", "In", "P", "P", "P", "P", "P", "In", "P", "P", "In", "P", "P", "P", "P", "In", "P"], "cartesian_positions_angstrom": [[-4.282, 1.598, -17.076], [-10.261, 1.483, -17.352], [-4.768, 4.2, -17.046], [-10.265, 4.693, -17.058], [-2.391, 1.793, -15.974], [-8.236, 4.575, -16.098], [-1.126, 4.504, -15.683], [-7.497, 1.874, -15.905], [-5.417, 4.378, -14.577], [-3.266, 1.865, -13.957], [-5.473, 2.266, -14.005], [-3.062, 4.677, -13.614], [-5.793, 2.746, -11.627], [-7.648, 4.131, -11.602], [-0.0, 4.086, -11.545], [-3.794, 4.028, -11.226], [-9.496, 3.039, -11.0], [-1.825, 2.95, -10.924], [-5.744, 1.41, -9.635], [-7.563, 5.341, -9.65], [-9.505, 1.314, -9.516], [-11.397, 5.343, -9.583], [-1.878, 1.287, -9.418], [-3.876, 5.472, -9.443], [-5.739, 2.698, -7.677], [-9.504, 2.673, -7.602], [-1.897, 2.714, -7.55], [-7.625, 4.061, -7.659], [-11.41, 4.033, -7.622], [-3.821, 4.043, -7.59], [-1.905, 1.333, -5.69], [-9.516, 1.338, -5.704], [-5.722, 1.363, -5.742], [-11.42, -0.004, -5.72], [-7.607, -0.012, -5.732], [-3.83, 0.007, -5.701], [-11.43, 4.041, -3.81], [-7.62, 4.041, -3.81], [-3.81, 4.041, -3.81], [-9.525, 2.694, -3.81], [-5.715, 2.694, -3.81], [-1.905, 2.694, -3.81], [-9.525, 1.347, -1.905], [-5.715, 1.347, -1.905], [-1.905, 1.347, -1.905], [-7.62, 0.0, -1.905], [-3.81, 0.0, -1.905], [-11.43, 0.0, -1.905], [-7.62, 4.041, 0.0], [-3.81, 4.041, 0.0], [-11.43, 4.041, 0.0], [-5.715, 2.694, 0.0], [-1.905, 2.694, 0.0], [-9.525, 2.694, 0.0], [-5.715, 1.347, 1.905], [-1.905, 1.347, 1.905], [-9.525, 1.347, 1.905], [-3.81, 0.0, 1.905], [-11.43, 0.0, 1.905], [-7.62, 0.0, 1.905], [-3.81, 4.041, 3.81], [-11.43, 4.041, 3.81], [-7.62, 4.041, 3.81], [-1.905, 2.694, 3.81], [-9.525, 2.694, 3.81], [-5.715, 2.694, 3.81], [-1.893, 1.358, 5.731], [-9.526, 1.348, 5.717], [-5.714, 1.342, 5.714], [-11.43, -0.007, 5.728], [-7.627, 0.002, 5.712], [-3.791, 0.014, 5.685], [-3.783, 4.036, 7.562], [-7.632, 4.025, 7.618], [0.008, 4.056, 7.648], [-5.709, 2.726, 7.588], [-9.556, 2.673, 7.64], [-1.858, 2.683, 7.668], [-3.73, 5.525, 9.332], [-7.642, 5.393, 9.491], [-5.731, 1.345, 9.496], [-9.55, 1.277, 9.512], [-0.01, 5.25, 9.678], [-1.831, 1.404, 9.618], [-3.78, 4.238, 11.194], [-5.542, 2.787, 11.259], [-7.676, 3.861, 11.355], [-9.691, 2.417, 11.53], [-11.352, 4.003, 11.616], [-1.893, 2.811, 11.576], [-7.558, 4.902, 13.246], [-4.796, 5.056, 13.512], [-9.183, 0.993, 13.419], [-4.736, 2.387, 13.632], [-2.542, 2.351, 13.842], [-2.329, 0.268, 14.484], [-7.925, 2.775, 14.832], [-11.114, 0.135, 15.087], [-5.519, 2.384, 15.679], [-5.302, 0.262, 16.189], [-11.336, 2.923, 15.664], [-3.111, 0.322, 16.577], [-9.481, 2.778, 16.854], [-2.382, 3.097, 16.858], [-9.253, 0.6, 17.266], [-0.984, 2.783, 19.082], [-6.753, 0.262, 18.407], [-0.877, 0.603, 18.877], [-6.564, 3.058, 18.946], [-10.175, 0.46, 19.277], [-4.493, 2.902, 19.64], [-9.865, 3.304, 19.446], [-4.6, 0.756, 20.136]]}}], "notes_on_the_results": {"notes": ["in cell 1 the two interfaces together are rich in the semiconductor's anions, as the search could choose among a face's endings and add atoms; a real contact with fewer to draw on could have another barrier", "the search could add or remove atoms at the chemical potentials given, as if from a reservoir, and the interface energy includes what that gained; had the two crystals been their only source, with pure elements left over, the same cells would give 1.08 J/m², or less if those elements reacted in turn", "the calculated gap is 0.2 to 0.4 eV narrower than the measured one"]}, "run_times": ["structure search with the learned potential PET-MAD, 4 runs (76 to 181 atoms): 478 to 890 s each on 16 vCPUs (AMD EPYC).", "r²SCAN relaxation in our DFT code, 3 runs (76 to 120 atoms): 50 to 252 s each on 16 vCPUs (AMD EPYC, Intel Xeon).", "r²SCAN single point in our DFT code (76 atoms): 292 s on 16 vCPUs (Intel Xeon).", "r²SCAN single point in our DFT code, 2 runs (113 to 120 atoms): 84 to 93 s each on 16 vCPUs (AMD EPYC, Intel Xeon)."]}